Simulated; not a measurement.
{"formula": "Ba2ErCl7", "space_group": "P2_1/c", "property": "effective masses", "method": {"name": "r²SCAN+rVV10 without spin–orbit coupling or phonons, as the bare bands' conductivity masses, averaged over each edge's carriers at 300 K", "program": "Our DFT code and BoltzTraP2 26.3.1"}, "notes": ["A carrier's mass is the harmonic mean over directions.", "The distance to the next band is the least at one k-point, among the states within 0.1 eV of the edge.", "A density-of-states mass gives the effective density of states at 300 K, and can lie under the conductivity mass where a band isn't parabolic.", "Real 4f levels, which are left out, can lie within the gap, and then take the place of a band edge.", "Coordinates of k are in the reciprocal axes of the conventional cell.", "The remaining notes are on the crystal's structure and ground state.", "Er is calculated as trivalent, with its 4f electrons held in the core, so their moment and levels are left out. Its PAW file is pslibrary's, regenerated with an added f projector that was set by agreement with VASP.", "The gap in r²SCAN+rVV10 is usually too narrow, but the 4f levels that are left out, above all Pr's and Tb's, can really lie inside a wide gap, and make the real one narrower still."], "caution": "Some of these results are doubtful; see the notes after them.", "values": {"electron_mass_mₑ": 6.5, "electron_masses_by_direction_mₑ": {"along a": 3.7, "along b": 8.2, "along c": 14}, "electron_density_of_states_mass_mₑ": 6.5, "effective_density_of_conduction_states_at_300_K_per_cm3": 4.2e+20, "conduction_bottom_at": "zone-boundary point k = (0.5, 0, 0)", "distance_to_the_next_conduction_band_eV": 0.0, "hole_mass_mₑ": 16, "hole_masses_by_direction_mₑ": {"at 7° from the normal to the bc plane": 8.2, "along b": 28, "at 7° from c": 32}, "hole_density_of_states_mass_mₑ": 11, "effective_density_of_valence_states_at_300_K_per_cm3": 9.8e+20, "valence_top_at": "Γ", "distance_to_the_next_valence_band_eV": 0.0}, "structure": {"cell": {"a": 6.74, "b": 15.465, "c": 10.463, "beta": 90.56}, "sites": [["Ba", "4e", 0.2363, 0.0611, 0.3238], ["Ba", "4e", 0.2366, 0.7201, 0.4506], ["Er", "4e", 0.283, 0.1268, 0.782], ["Cl", "4e", 0.0116, 0.2429, 0.3022], ["Cl", "4e", 0.0131, 0.105, 0.586], ["Cl", "4e", 0.2094, 0.5408, 0.2861], ["Cl", "4e", 0.2114, 0.1396, 0.0296], ["Cl", "4e", 0.3678, 0.5701, 0.6225], ["Cl", "4e", 0.5001, 0.2284, 0.2961], ["Cl", "4e", 0.4977, 0.6044, 0.9287]], "relaxed_in": "r²SCAN+rVV10", "starting_structure": "a measured one from the Crystallography Open Database"}, "ground_state": {"method": "r²SCAN+rVV10", "program": "our DFT code", "energy_above_hull_meV_per_atom": 0, "magnetic_order_without_4f_moments": "none"}, "notes_on_the_results": {"notes": ["The remaining notes are on the crystal's structure and ground state.", "Learned potentials relaxed some other structures of this formula and put them higher, and DFT didn't calculate them, so one may still be lower."], "on_the_method": {"known_error": "We have no test on bands as narrow as its electrons' and holes', whose masses depend strongly on the functional, and whose real carriers often hop as small polarons."}}, "run_times": {"this_property": ["Our DFT code, r²SCAN+rVV10 single point with band energies, 6 runs (40 atoms, 12 k-points): from 14 s (bands at 2 k-points) to 2.4 min (bands at 320 k-points) on 16 vCPUs (AMD EPYC), summing to 7.9 min.", "BoltzTraP2, band interpolation and Boltzmann transport (40 atoms, 26 bands, 235 irreducible k-points): 5 s on 4 vCPUs (AMD EPYC).", "Together these used 2.1 vCPU-hours."]}}